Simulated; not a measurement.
{"formula": "Y5Sb4Se", "space_group": "I4/mmm", "property": "relaxed structure and formation energy", "method": {"name": "r²SCAN+rVV10", "program": "dft"}, "notes": ["A learned potential took the relaxation's first steps, and DFT finished it. No distortion of lower symmetry was looked for, except any that an order of spins or orbitals brings, so the crystal may be unstable against one.", "The values with spin–orbit coupling rest on a further run, with no atom moved. All the others leave it out.", "The hull is built from a list of measured and predicted phases of these elements, in the same method. Most of those were relaxed by a learned potential and then loosely by DFT, which in a few left the potential's cell as it was.", "In our tests the cohesive energies of 22 transition metals missed by 0.4 eV per atom on average, and a compound carries its elements' errors in proportion.", "The states at the Fermi level are averaged over about 0.1 eV.", "A label such as Y1 counts that element's sites, in the structure's order.", "The formation energy is relative to hcp Y (ferromagnetic in r²SCAN+rVV10, unlike the real metal; the moments lower that metal by about 40 meV per Y atom), rhombohedral Sb and trigonal Se."], "values": {"formation_energy_eV_per_atom": -1.536, "energy_above_hull_meV_per_atom": 15, "cohesive_energy_eV_per_atom": 5.1, "band_gap_eV": 0.0, "states_at_fermi_level_per_eV_per_atom": 0.22, "unenhanced_sommerfeld_coefficient_mJ_per_K2_per_mol_of_atoms": 0.52, "density_g_per_cm3": 5.9, "volume_Å3_per_atom": 28.44, "magnetic_order": "none", "formation_energy_with_spin_orbit_eV_per_atom": -1.537, "band_gap_with_spin_orbit_eV": 0.0, "states_at_fermi_level_with_spin_orbit_per_eV_per_atom": 0.22, "dimensions_of_bonding": 3, "is_polar": false, "nearest_neighbours_Å": {"Y–Se": 2.97, "Y–Sb": 3.0}, "neighbours": {"Y1": "2 Sb at 3.00 Å and 4 Se at 3.05 Å", "Y2": "6 Sb (4 at 3.06, 1 at 3.08 and 1 at 3.11 Å) [octahedron]", "Y3": "1 Se at 2.97 Å and 5 Sb (4 at 3.06 and 1 at 3.08 Å)", "Sb1": "6 Y (1 at 3.00, 4 at 3.06 and 1 at 3.11 Å) [octahedron]", "Sb2": "6 Y (4 at 3.06 and 2 at 3.08 Å) [octahedron]", "Se": "6 Y (2 at 2.97 and 4 at 3.05 Å) [SeY₆ octahedron]"}, "lowest_mixture_of_other_formulas": [{"formula": "Y6Sb5Se", "space_group": "C2/m", "share_of_atoms": 0.8, "formation_energy_eV_per_atom": -1.53, "structure_is_from": "Alexandria"}, {"formula": "Y3Sb2Se", "space_group": "Immm", "share_of_atoms": 0.2, "formation_energy_eV_per_atom": -1.634, "structure_is_from": "OQMD"}], "energy_above_that_mixture_meV_per_atom": 15}, "structure": {"cell": {"a": 4.32, "c": 30.469}, "sites": [["Y", "2a", 0, 0, 0], ["Y", "4e", 0, 0, 0.2003], ["Y", "4e", 0, 0, 0.4025], ["Sb", "4e", 0, 0, 0.0983], ["Sb", "4e", 0, 0, 0.3016], ["Se", "2b", 0, 0, 0.5]], "relaxed_in": "r²SCAN+rVV10", "before_relaxation": {"source": "a calculated one from the Alexandria database", "space_group": "I4/mmm", "cell": {"a": 4.34, "c": 30.602}, "sites": [["Y", "2a", 0, 0, 0], ["Y", "4e", 0, 0, 0.2005], ["Y", "4e", 0, 0, 0.403], ["Sb", "4e", 0, 0, 0.0987], ["Sb", "4e", 0, 0, 0.3017], ["Se", "2b", 0, 0, 0.5]]}}, "notes_on_the_results": {"notes": ["Through its 4 Se, Y1 shares edges with 4 Y, and corners with 12 Y (Y–Se–Y 90 to 180°). Through its 1 Se, Y3 shares corners with 5 Y (Y–Se–Y 90 to 180°). That count leaves out Sb.", "Another structure of this formula, one from Alexandria in space group Immm, lies 11 meV per atom below the crystal. That structure has a formation energy of −1.546 eV per atom and 28.4 Å³ per atom, and is listed with 10 atoms in its primitive cell. On its own mesh of k-points, that structure's gap is zero in r²SCAN+rVV10.", "No lower state came from starting with parallel spins."], "on_the_method": {"known_error": "On compounds with a large volume per atom in our tests, it missed measured formation enthalpies by 0.06 eV per atom and volumes by 1.7% on average. Its competing phases and elements may have used any of our builds. Put on one zero, their energies agreed within 0.13 meV per atom in nine of ten, but about one magnetic run in fifty ended in another state."}}, "run_times": {"relaxation_and_ground_state": ["The learned potential PET-MAD, first guess at the structure, which DFT may not use (10 atoms): 10 s on 4 vCPUs (Intel Xeon).", "r²SCAN+rVV10 single point, 5 runs (10 atoms): from 13 s (128 k-points, light settings) to 24 s (324 k-points) on 4 vCPUs (Intel Xeon), summing to 94 s.", "r²SCAN+rVV10 relaxation (10 atoms, 144 k-points, 5 steps): 10 s on 16 vCPUs (AMD EPYC).", "r²SCAN+rVV10 single point with band energies (10 atoms, 243 k-points, bands at 91 k-points): 12 s on 16 vCPUs (AMD EPYC).", "r²SCAN+rVV10 single point with density of states (10 atoms, 81 k-points, 648-point k-mesh for the density of states): 8 s on 16 vCPUs (AMD EPYC).", "r²SCAN+rVV10+SOC single point with density of states (10 atoms, 81 k-points, 648-point k-mesh for the density of states): 27 s on 16 vCPUs (AMD EPYC).", "Together these used 22 vCPU-minutes."]}}